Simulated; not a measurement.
{"formula": "SeS", "space_group": "Fddd", "property": "electronic permittivity and Born charges", "method": {"name": "HSE06 perturbation theory, with the ions held, on the structure from r²SCAN+rVV10", "program": "dft", "known_error": "In our tests of HSE06 on 19 crystals without moments, the electronic permittivity was typically 2% from the measured one, and at worst 35% too low."}, "notes": ["The indices and the reflectance, at normal incidence, hold well below the gap and above the vibrations, and the polarisability is by Clausius and Mossotti's relation. A single permittivity is a mean over directions, and the single index and the reflectance follow from the mean electronic permittivity. The principal indices are listed lowest first, and the birefringence is their spread.", "Tensors have x along a and y in the plane of a and b, and a Born tensor is that of the atom at its site's listed position, with a row for each direction of the field.", "The remaining notes are on the crystal's structure and ground state.", "The gap in r²SCAN+rVV10 is typically 20 to 30% too narrow, by our tests."], "caution": "Some of these results are doubtful; see the notes after them.", "structure": {"origin_choice": 2, "cell": {"a": 5.032, "b": 11.801, "c": 19.114}, "sites": [["Se", "16g", 0.125, 0.125, 0.3066], ["S", "16f", 0.125, 0.2699, 0.125]], "relaxed_in": "r²SCAN+rVV10", "starting_structure": "a calculated one from the Alexandria database"}, "values": {"electronic_permittivity": 3.92, "refractive_index": 1.98, "principal_refractive_indices": [1.797, 1.849, 2.259], "birefringence": 0.463, "reflectance_below_the_gap": 0.108, "electronic_polarisability_Å3_per_formula_unit": 8.35, "electronic_permittivity_tensor": [[5.1, 0, 0], [0, 3.23, 0], [0, 0, 3.42]], "born_charges_e": [{"site": "Se", "mean": 0.17, "tensor": [[0.1, -0.08, 0], [-0.24, 0.18, 0], [0, 0, 0.22]]}, {"site": "S", "mean": -0.17, "tensor": [[-0.1, 0, 0.06], [0, -0.18, 0], [-0.25, 0, -0.22]]}]}, "ground_state": {"method": "r²SCAN+rVV10", "program": "dft", "energy_above_hull_meV_per_atom": 134, "magnetic_order": "none"}, "notes_on_the_results": {"notes": ["Where the gap without exact exchange is narrow or closed, as it is here, HSE06's electronic permittivity can be far off.", "The structure's stability wasn't tested in HSE06. In r²SCAN+rVV10 a vibration at Γ is imaginary, at 53i cm⁻¹.", "The remaining notes are on the crystal's structure and ground state.", "Another structure of this formula, one built by analogy with a form of TeSe, in space group P1, lies 92 meV per atom below the crystal."]}, "run_times": {"this_property": ["HSE06 single point (8 atoms, 45 k-points): 12 s on 16 vCPUs (Intel Xeon).", "HSE06 DFPT permittivity and Born charges with their ground state (8 atoms, 45 k-points, further k-points of its own for the field's response): 60 s on 32 vCPUs (Intel Xeon).", "Together these used 35 vCPU-minutes."]}}